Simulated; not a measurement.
{"step": "N–H + H on an anion → bare N + H₂, in a cell of charge +1", "site": "a dangling bond on N, backed by three Ga", "place": "1.0 Å into the GaN from interface 2, the N face, (000-1), of GaN under SiO₂", "stack": "SiO₂ on the polar faces of GaN", "series": ["the step X–H + H on an anion → bare X + H₂, in a cell of charge +1 (X is the site's own atom), at the dangling bonds in a stack of SiO₂ on the polar faces of GaN"], "model": "The clean cell has 266 atoms and is 11.5 × 11.5 Å in the plane. It repeats 12 Å of GaN and 13 Å of amorphous SiO₂, with no vacuum. In the plane the GaN has r²SCAN's lattice constant (a = 3.184 Å). The film is one small, fully bonded network of about 2.3 g/cm³, which stands in for the glass. Interface 1 has 12 Ga–O bonds to the film. Interface 2 has seven N–Si and four N–Ga bonds to the film, with four Ga atoms in the film beside it. Both faces' bonding was chosen by counting electrons, to fill every bond and to offset the crystal's polarisation. The cell has one threefold Ga atom and three threefold O atoms. The cell is one of 48 networks that were annealed by switching bonds under a model of springs, with six H atoms on chosen sorts of site. The learned potential PET-MAD relaxed the lowest, and r²SCAN chose among eight for a low energy, a clean gap, a small field in the channel and a usual density. The cell was aged until 47 anneals and pushes with PET-MAD proposed nothing that r²SCAN put 0.01 eV lower. r²SCAN then relaxed its atoms and its period. A real interface has many local structures, and this is only one.", "method": "Plane-wave PAW DFT in our DFT code, with waves that fade out about a cutoff of 510 eV and end at 561, the one k-point (¼, ¼, ¼) and 0.01 eV of Gaussian smearing. A model of springs sketched routes for this step, with its possible partners and the sides from which they meet. A learned potential followed those, and proposed 2 routes. The meta-GGA r²SCAN took a single point at each one's top, and relaxed the ends of each, with all atoms free in a fixed lattice. It ran a climbing-image nudged elastic band of five inner images on 2 of them, and the one with about the lowest top is given, with a preference for the named bonds and for low ends. The values in the screened hybrid HSE06 and the double range-separated hybrid HISS are single points on r²SCAN's structures. A charge's periodic images are removed by this study's own solution of Komsa and Pasquarello's model for layered dielectrics. A band edge is the bulk's in the same functional, lined up by the potential in its layer. Every functional's start, top and end were solved with a search for lower electronic states. This is one step at one site of one model, and another mechanism can be lower. The energies have no vibrations, tunnelling or temperature.", "known_errors": "Against 10 measured activation energies of H₂'s reaction with dangling bonds and of the H's loss, with zero-point terms, HSE06 was 0.35 eV off on average (16% of their size). That missed our marks, but beat predicting no change between like cases. The others' mean misses were: HISS 0.36 eV (17%), r²SCAN 0.39 eV (18%). At the Si and Ge of a channel, its barriers counted from H₂ in the gas were on average 0.33 eV too low (21%), and its energies to free an H atom 0.48 eV too high (18%). Some of the measured barriers count from H₂ dissolved in the oxide, which could move that first error by 0.1 eV (6%) either way. Those are all in Si, SiGe, SiC or SiO₂, and no other material's, passivant's or step's energy was checked. This stack's HSE06 barrier for holes from GaN into amorphous SiO₂, at its (0001) face, is 1.16 eV (53%) under the median of 4 laboratories' measurements, which span 1.4 eV. This stack's HSE06 barrier for holes from GaN into amorphous SiO₂, at its (000-1) face, is 1.60 eV (60%) under the median of 2 laboratories' measurements, which span 1.1 eV. This stack's HSE06 barrier for electrons from GaN into amorphous SiO₂, at its (0001) face, is 0.31 eV (11%) over one laboratory's measurement. This stack's HSE06 barrier for electrons from GaN into amorphous SiO₂, at its (000-1) face, is 1.10 eV (52%) over one laboratory's measurement. In 162 cases drawn at random, a wider search from another seed found a top over 0.1 eV lower in r²SCAN for 11, by up to 1.05 eV (65% of its barrier). In 124 cases, VASP's r²SCAN barrier on the same structures differed by 0.01 eV on average (0.9%). A site alone was relaxed once from the clean stack's structure, with no search for lower forms. ", "notes": ["The hybrids' values are single points on r²SCAN's path.", "In HSE06, HISS and r²SCAN the top has a hole in the stack's own bands, or on atoms further from the site. Its energy then may depend on this thin cell, so no barrier or reaction energy uses it.", "In HSE06, HISS and r²SCAN the end has a hole in the stack's own bands, or on atoms further from the site. Its energy then may depend on this thin cell, so no barrier or reaction energy uses it."], "conventions": "The reaction energy is the end's less the start's. Each is this route's own local minimum, with the reactants or the products side by side, and their lowest form can lie well under it. Atoms keep their numbers in the clean stack, but for added ones and the site's own H, which follow those, and z runs across the layers. Each near atom is given in one periodic image, so a bond may cross the cell's edge. An IAO charge is an atom's charge in our DFT code's intrinsic atomic orbitals. This thin cell's gap is wider than the bulk's, so it can hold a carrier on atoms that it would leave in a thick layer.", "bonds_in_r²SCAN": {"broken": ["N4–H267", "O170–H268"], "formed": ["H267–H268"]}, "eV over the neutral dangling bond alone, H₂ in the gas and a hole at the valence edge of GaN": {"start": {"HSE06": -4.91, "HISS": -5.29, "r²SCAN": -4.12}}, "paths": {"r²SCAN": {"note": "These energies are of the electronic state that the band followed. With the atoms unmoved, the search for lower states lowered the top by 0.27 eV and the end by 0.39 eV. Only the start, top and end were searched.", "distance_along_it_angstrom": [0.0, 0.56, 1.16, 1.75, 2.45, 2.98, 4.06], "uncorrected_energy_eV": [0.0, 0.11, 0.5, 1.39, 4.9, 5.72, 5.57], "lengths_angstrom": {"N4–H267": [1.02, 1.02, 1.01, 1.02, 1.11, 1.68, 2.36], "O170–H268": [0.99, 0.98, 0.97, 1.02, 1.89, 2.23, 2.57], "O213–H268": [3.28, 3.03, 2.73, 2.68, 2.42, 2.41, 2.63], "H267–H268": [2.92, 2.55, 2.04, 1.64, 1.19, 0.8, 0.74]}}}, "hydrogen's_vibrations_in_r²SCAN": {"moving_atoms_with_all_others_held": ["H267", "H268"], "harmonic_modes_per_cm": {"start": [718, 922, 1029, 1141, 3240, 3363], "top": ["407i", 612, 731, 780, 1057, 3162], "end": [363, 516, 595, 650, 824, 4283]}, "zero_point_energy_to_add_eV": {"barrier": {"H": -0.252, "D": -0.178}, "reverse_barrier": {"H": -0.055, "D": -0.039}, "reaction_energy": {"H": -0.197, "D": -0.139}}}, "electrons_in_HSE06": {"gap of GaN, eV": 3.21, "start": {"iao_charges": {"H267": 0.31, "H268": 0.42, "N4": -0.83, "O213": -0.91}}, "top": {"iao_charges": {"H267": 0.04, "H268": 0.06, "N4": -0.62, "O213": -0.9}, "hirshfeld_spins": {"N4": 0.63, "O158": -0.11}}, "end": {"iao_charges": {"H267": -0.05, "H268": 0.09, "N4": -0.58, "O213": -0.9}, "hirshfeld_spins": {"N4": -0.72, "O158": 0.13}}}, "ends_in_r²SCAN": {"start": [{"atom": "H267", "bonds_angstrom": {"N4": 1.016}}, {"atom": "H268", "bonds_angstrom": {"O170": 0.986}}, {"atom": "N4", "bonds_angstrom": {"H267": 1.016, "Ga18": 1.913, "Ga20": 1.916, "Ga17": 1.926}, "bond_angles_degrees": [102.6, 103.3, 108.0, 110.8, 114.6, 116.0]}, {"atom": "O213", "bonds_angstrom": {"Si205": 1.615, "Si186": 1.655}, "bond_angles_degrees": [149.9]}], "end": [{"atom": "H267", "bonds_angstrom": {"H268": 0.744}}, {"atom": "H268", "bonds_angstrom": {"H267": 0.744}}, {"atom": "N4", "bonds_angstrom": {"Ga20": 1.888, "Ga17": 1.892, "Ga18": 1.899}, "bond_angles_degrees": [113.9, 116.9, 120.5]}, {"atom": "O213", "bonds_angstrom": {"Si205": 1.605, "Si186": 1.657}, "bond_angles_degrees": [148.9]}]}, "near_atoms_in_r²SCAN_angstrom": {"start": {"H268": [1.06, 0.76, -1.52], "H267": [1.22, -0.77, 0.96], "H175": [-1.97, -0.08, 0.84], "O170": [1.41, 1.38, -0.84], "O162": [-1.13, 1.92, -0.65], "Si209": [0.26, 2.31, -0.06], "O213": [0.25, -2.15, -0.24], "N4": [1.13, -0.77, 1.97], "Si186": [1.4, -1.69, -1.34], "Ga18": [-0.22, 0.5, 2.46], "O244": [0.56, -0.82, -2.42], "N2": [-1.97, -0.01, 1.86], "O171": [2.54, -0.82, -0.58], "O167": [-2.32, -1.93, -0.42], "Si205": [-1.15, -2.87, 0.11], "Ga169": [3.22, 0.87, -0.18], "Ga17": [0.75, -2.61, 2.39], "N1": [-1.08, -3.02, 1.86], "Ga20": [2.9, -0.3, 2.54], "N8": [3.26, 1.4, 1.71], "O158": [1.96, -3.09, -1.84], "N33": [-0.2, 0.5, 4.38], "N12": [2.07, -3.84, 1.61], "O216": [-1.42, -4.41, -0.28], "Ga157": [2.6, -3.93, -0.37], "N32": [0.71, -2.59, 4.35]}, "top, those over 0.1 Å from the start": {"H268": [0.0, 0.0, 0.0], "H267": [0.44, -0.33, 0.58], "O170": [1.53, 1.44, -0.74], "O213": [0.32, -2.38, -0.25], "N4": [1.08, -0.75, 2.07], "O244": [0.44, -0.96, -2.39], "O158": [2.08, -3.03, -1.89]}, "end, those over 0.1 Å from the start": {"H268": [-0.54, 0.03, -0.39], "H267": [-0.11, -0.29, 0.13], "O170": [1.54, 1.49, -0.79], "O162": [-1.09, 2.02, -0.69], "Si209": [0.36, 2.32, -0.13], "O213": [0.31, -2.46, -0.24], "N4": [1.13, -0.77, 2.08], "O244": [0.41, -0.98, -2.37], "O171": [2.41, -0.86, -0.34], "Ga169": [3.13, 0.94, -0.16], "O158": [2.15, -2.93, -1.86], "O216": [-1.54, -4.47, -0.23]}}, "other_routes_in_r²SCAN": ["Its top lies 4.06 eV under the given one's, and in it O171–H267 also forms and H267–H268 doesn't change as named."], "run_times": ["r²SCAN relaxation in our DFT code (266 atoms): 59 s on 16 vCPUs (AMD EPYC).", "r²SCAN single point with a search for lower states in our DFT code, 5 runs (265 to 267 atoms): 203 to 1,073 s each on 16 vCPUs (AMD EPYC, Intel Xeon).", "sketches of the reaction's routes from a model of springs: 5 s on 2 vCPUs (AMD EPYC).", "searches for saddles and their ends with a learned potential, and not DFT (267 atoms): 205 s on one shared H100.", "r²SCAN single point in our DFT code, 2 runs (267 atoms): 104 to 123 s each on 16 vCPUs (AMD EPYC, Intel Xeon).", "r²SCAN relaxation of a reaction's end in our DFT code, 5 runs (265 to 267 atoms): 137 to 189 s each on 16 vCPUs (AMD EPYC).", "r²SCAN elastic band in our DFT code, 2 runs (267 atoms): 1,273 to 1,718 s each on 16 vCPUs (Intel Xeon).", "HSE06 single point with a search for lower states in our DFT code, 4 runs (265 to 267 atoms): 1,036 to 3,139 s each on 32 vCPUs (AMD EPYC, Intel Xeon).", "HSE06 single point with a search for lower states in our DFT code (266 atoms): 35 s on one H200.", "HISS single point with a search for lower states in our DFT code, 4 runs (265 to 267 atoms): 826 to 8,031 s each on 32 vCPUs (AMD EPYC, Intel Xeon).", "HISS single point with a search for lower states in our DFT code (266 atoms): 56 s on one H200.", "r²SCAN displacements of hydrogen in our DFT code, 3 runs (267 atoms): 723 to 796 s each on 16 vCPUs (Intel Xeon)."]}